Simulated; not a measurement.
{"formula": "Ni4AuGa", "space_group": "C2/m", "property": "orbital make-up of the electronic states", "method": {"name": "r²SCAN, with Löwdin's projections of the states", "program": "our DFT code", "known_error": "In our tests on 61 crystals, our DFT code and VASP agreed within 0.05 eV on a centre and 1 point on a share nine times in ten, but another choice of orbitals often changes a share by 10 to 60% of itself, and typically moves a centre by 0.1 eV, or by 0.3 for an early metal's d and 0.7 for a metal's p."}, "notes": ["Our DFT code projects the states on free atoms' orbitals, made orthogonal by Löwdin's method, and our own script averages over energy, so counts and shares are approximate.", "A shell's centre is the mean energy of the middle 80% of its filled states, over all its element's atoms, and its marks are the means around their 10% and 90% points. Its count includes its share of the bonds, so a formally empty shell has one too.", "Energies are from the Fermi level, and states are counted down to −12 eV, or −17 for Ga 4s and Ga 4p. A shell may have gaps between its marks, so its centre is a mean and needn't be a level. Weight in a distant band can pull a mark far out, and the centre too.", "Densities of states are of both spins, and are converged to about 5%, except beside narrow peaks and in dips. Those at the Fermi level are averaged over about 0.1 eV, so beside a steep edge they take in its tail.", "The rest of the states lies in shells that aren't named, such as most elements' outer s, or in no orbital, as between the atoms. Most metals' empty p shells aren't projected on, so their neighbours' counts and shares take in part of that weight.", "These states are calculated without spin–orbit coupling, which would split Au 5d."], "caution": "The crystal's structure or ground state is in some doubt; see the notes after the results.", "structure": {"cell": {"a": 8.112, "b": 3.59, "c": 5.261, "beta": 108.51}, "sites": [["Ni", "4i", 0.3256, 0, 0.6554], ["Ni", "4i", 0.3352, 0, 0.1805], ["Au", "2a", 0, 0, 0], ["Ga", "2c", 0, 0, 0.5]], "relaxed_in": "r²SCAN", "starting_structure": "a calculated one from the Alexandria database"}, "values": {"filled_shells": {"Ni 3d": {"electrons_per_atom": 8.9, "centre_eV": -1.76, "lower_mark_eV": -3.6, "upper_mark_eV": -0.5}, "Au 5d": {"electrons_per_atom": 9.6, "centre_eV": -5.53, "lower_mark_eV": -6.6, "upper_mark_eV": -2.5}, "Ga 4s": {"electrons_per_atom": 1.3, "centre_eV": -7.73, "lower_mark_eV": -9.9, "upper_mark_eV": -2.8}, "Ga 4p": {"electrons_per_atom": 2.6, "centre_eV": -4.44, "lower_mark_eV": -7.4, "upper_mark_eV": -1.6}}, "states_at_the_fermi_level_per_eV_per_atom": 0.96, "mean_states_per_eV_per_atom_in_ranges_from_the_fermi_level": {"−1.5 to 0 eV": 1.84, "−0.3 to 0 eV": 1.16, "0 to 0.3 eV": 0.84, "0 to 1.5 eV": 0.46}, "shares_at_the_fermi_level_percent": {"Ni 3d": 85, "Au 5d": 4, "Ga 4p": 3, "Ga 4s": 1, "the rest": 7}, "states_at_the_fermi_level_per_eV_per_atom_of_its_element": {"Ni 3d": 1.23, "Au 5d": 0.21, "Ga 4s": 0.071, "Ga 4p": 0.2}}, "ground_state": {"method": "r²SCAN", "program": "our DFT code", "energy_above_hull_meV_per_atom": 105, "magnetic_order": "ferromagnetic"}, "notes_on_the_results": {"notes": ["Within 1.5 eV of the Fermi level the density of states, per eV and atom and averaged over about 0.1 eV, is highest (2.63) at −0.85 eV. Within 1.5 eV of the Fermi level it is lowest (0.32) at the upper end of that range.", "The remaining notes are on the crystal's structure and ground state.", "DFT often gives a metal weak moments that the real one lacks, so this one's may not be real."]}, "run_times": {"this_property": ["Our DFT code, r²SCAN single point with density of states (6 atoms, 847 k-points, 5,200-point k-mesh for the density of states, spin-polarised): 67 s on 16 vCPUs (AMD EPYC)."]}}